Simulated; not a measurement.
{"formula": "CsTlTiCl6", "space_group": "P312", "property": "band gap", "method": {"name": "HSE06, without phonons or spin–orbit coupling, but for the values that name the coupling", "program": "dft", "known_error": "We have no test on such crystals, and in our tests on other compounds of early transition metals HSE06 was usually wider than the measured gap, mostly an edge of absorption, by 0.4 to 1.0 eV."}, "notes": ["HSE06's band edges were sought on its k-mesh, at points where the ground state's bands lie at or near their edges, and where its own levels pointed to a narrower gap. So a place that symmetry doesn't fix is usually taken from those bands, and is only rough.", "The change that spin–orbit coupling makes to the gap is from HSE06 made self-consistent with it.", "In our tests on five halides of Tl or Pb, HSE06's gap with the coupling was 0.4 to 1.0 eV narrower than the measured one.", "Coordinates of k are in the reciprocal axes of the conventional cell."], "structure": {"cell": {"a": 7.476, "c": 6.44}, "sites": [["Cs", "1a", 0, 0, 0], ["Tl", "1d", "1/3", "2/3", 0.5], ["Ti", "1f", "2/3", "1/3", 0.5], ["Cl", "6l", 0.4135, 0.0745, 0.7121]], "relaxed_in": "r²SCAN+rVV10", "starting_structure": "a calculated one from the Alexandria database"}, "values": {"band_gap_eV": 2.94, "gap_type": "indirect", "valence_top_at": "near k = (0.33, 0.33, 0.25)", "conduction_bottom_at": "near k = (0, 0, 0.38)", "least_direct_gap_eV": 3.0, "least_direct_gap_at": "near k = (0.33, 0.33, 0.33)", "band_gap_with_spin_orbit_eV": 2.9, "least_direct_gap_with_spin_orbit_eV": 2.96}, "ground_state": {"method": "r²SCAN+rVV10", "program": "dft", "energy_above_hull_meV_per_atom": 112, "band_gap_eV": 2.14, "band_gap_with_spin_orbit_eV": 2.11, "magnetic_order": "none"}, "run_times": {"this_property": ["HSE06 single point with band energies, 2 runs (9 atoms): 10 s (12 k-points, bands at 3 k-points) and 26 s (36 k-points, bands at 5 k-points) on 16 vCPUs (Intel Xeon).", "HSE06+SOC single point with band energies (9 atoms, 12 k-points, bands at 3 k-points): 2.1 min on 16 vCPUs (Intel Xeon).", "Together these used 43 vCPU-minutes."]}}